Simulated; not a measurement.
{"formula": "CaY2Si2S8", "space_group": "Cc", "property": "relaxed structure and formation energy", "method": {"name": "r²SCAN", "program": "dft", "known_error": "On compounds other than oxides and halides in our tests, it missed measured formation enthalpies by 0.06 eV per atom and volumes by 1.6% on average. Its competing phases and elements may have used any of our builds. Put on one zero, their energies agreed within 0.13 meV per atom in nine of ten, but about one magnetic run in fifty ended in another state."}, "notes": ["A learned potential took the relaxation's first steps, and DFT finished it. No distortion of lower symmetry was looked for, except any that an order of spins or orbitals brings, so the crystal may be unstable against one.", "The hull is built from a list of measured and predicted phases of these elements, in the same method. Most of those were relaxed by a learned potential and then loosely by DFT, which in a few left the potential's cell as it was.", "In our tests the cohesive energies of 22 transition metals missed by 0.4 eV per atom on average, and a compound carries its elements' errors in proportion.", "A label such as Y1 counts that element's sites, in the structure's order.", "Our list of phases has no other structure of this formula, so none was compared.", "The gap in r²SCAN is typically 20 to 30% too narrow, by our tests."], "structure": {"cell": {"a": 15.19, "b": 8.935, "c": 9.961, "beta": 120.45}, "sites": [["Ca", "4a", 0, 0.0752, 0], ["Y", "4a", 0.1661, 0.4325, 0.4824], ["Y", "4a", 0.3204, 0.0993, 0.9935], ["Si", "4a", 0.0773, 0.2625, 0.7179], ["Si", "4a", 0.2551, 0.2392, 0.2664], ["S", "4a", 0.0951, 0.0502, 0.8198], ["S", "4a", 0.1069, 0.3223, 0.182], ["S", "4a", 0.2263, 0.3467, 0.7924], ["S", "4a", 0.26, 0.0155, 0.2013], ["S", "4a", 0.3263, 0.3711, 0.1696], ["S", "4a", 0.3324, 0.2503, 0.5132], ["S", "4a", 0.494, 0.2414, 0.9708], ["S", "4a", 0.4981, 0.0934, 0.2878]], "relaxed_in": "r²SCAN", "before_relaxation": {"source": "a guess, made by putting other elements into another crystal's structure, and relaxing or resizing it with learned potentials", "space_group": "Cc", "cell": {"a": 15.145, "b": 8.93, "c": 9.886, "beta": 119.76}, "sites": [["Ca", "4a", 0, 0.079, 0], ["Y", "4a", 0.1654, 0.4384, 0.4834], ["Y", "4a", 0.3204, 0.0992, 0.9917], ["Si", "4a", 0.0753, 0.2585, 0.7166], ["Si", "4a", 0.255, 0.2416, 0.2656], ["S", "4a", 0.0938, 0.0451, 0.8175], ["S", "4a", 0.1073, 0.3281, 0.1804], ["S", "4a", 0.2245, 0.3449, 0.793], ["S", "4a", 0.2572, 0.0173, 0.1975], ["S", "4a", 0.3282, 0.3739, 0.1705], ["S", "4a", 0.3307, 0.2502, 0.5125], ["S", "4a", 0.4935, 0.2418, 0.9693], ["S", "4a", 0.4961, 0.0972, 0.2889]]}}, "values": {"formation_energy_eV_per_atom": -1.667, "energy_above_hull_meV_per_atom": 4, "cohesive_energy_eV_per_atom": 5.0, "band_gap_eV": 3.11, "gap_is_direct": false, "least_direct_gap_eV": 3.13, "density_g_per_cm3": 3.02, "volume_Å3_per_atom": 22.41, "magnetic_order": "none", "dimensions_of_bonding": 3, "is_polar": true, "nearest_neighbours_Å": {"Si–S": 2.1, "Y–S": 2.71, "Ca–S": 2.8}, "neighbours": {"Ca": "8 S (6 at 2.80 to 3.05 and 2 at 3.45 to 3.63 Å) and 3 Si (1 at 3.55, 1 at 3.64 and 1 at 3.71 Å) [2 more S at 4.12 to 4.20 Å]", "Y1": "8 S at 2.71 to 3.37 Å", "Y2": "8 S at 2.76 to 3.13 Å", "Si1 and Si2": "4 S at 2.10 to 2.13 Å [SiS₄ tetrahedron, angles 106 to 114°]", "S1": "1 Si at 2.10 Å, 2 Ca at 2.83 and 2.97 Å and 1 Y at 2.98 Å", "S2": "1 Si at 2.10 Å, 1 Ca at 2.80 Å and 2 Y at 2.83 and 3.37 Å", "S3": "1 Si at 2.13 Å and 3 Y (1 at 2.84, 1 at 2.85 and 1 at 3.17 Å)", "S4 and S8": "1 Si at 2.11 Å, 2 Y at 2.71 to 2.80 Å and 1 Ca at 3.45 to 3.63 Å", "S5, S6 and S7": "1 Si at 2.12 to 2.13 Å, 2 Y at 2.81 to 3.13 Å and 1 Ca at 2.99 to 3.05 Å"}, "shortest_distances_of_other_pairs_Å": {"Y–Si": 3.52}, "lowest_mixture_of_other_formulas": [{"formula": "Y4Si3S12", "space_group": "P2_1/c", "share_of_atoms": 0.731, "formation_energy_eV_per_atom": -1.633, "structure_is_by_analogy": true}, {"formula": "Ca2SiS4", "space_group": "Pnma", "share_of_atoms": 0.269, "formation_energy_eV_per_atom": -1.772, "structure_is_from": "the Materials Project"}], "energy_above_that_mixture_meV_per_atom": 4}, "notes_on_the_results": {"notes": ["Through its 8 S, Ca shares edges with 4 Y and 4 Si, and corners with 2 Ca and 6 Y. Through its 8 S, Y1 shares edges with 1 Ca, 3 Y and 4 Si, and corners with 4 Ca and 4 Y. Through its 8 S, Y2 shares edges with 3 Ca, 1 Y and 4 Si, and corners with 2 Ca and 6 Y. Through its 4 S, each Si shares edges with 2 Ca and 4 Y.", "The formation energy is relative to fcc Ca, hcp Y (ferromagnetic in r²SCAN, unlike the real metal; the moments lower that metal by about 40 meV per Y atom), diamond Si and orthorhombic S₈.", "The relaxed crystal is itself among the listed phases, one built by analogy with a form of PbNd₂Si₂S₈.", "No moments survive from a start with parallel spins.", "The band gap is indirect, from a point near k = (0, 0.19, 0) to a point near k = (0.42, 0.5, −0.17). At their nearest, the two edges' k-points lie 0.28 Å⁻¹ apart. The least direct gap lies at a point near k = (0.33, 0.43, −0.14). Here k is in the reciprocal axes of the conventional cell."]}, "run_times": {"relaxation_and_ground_state": ["The learned potential PET-MAD, first guess at the structure, which DFT may not use (26 atoms): 13 s on 4 vCPUs (AMD EPYC).", "r²SCAN single point, 2 runs (26 atoms): 18 s (72 k-points) and 21 s (24 k-points, spin-polarised) on 16 vCPUs (AMD EPYC).", "r²SCAN relaxation (26 atoms, 24 k-points, 7 steps): 21 s on 16 vCPUs (AMD EPYC).", "r²SCAN single point with band energies, 2 runs (26 atoms, 24 k-points): 30 s (bands at 47 k-points) and 38 s (bands at 67 k-points) on 16 vCPUs (AMD EPYC).", "Together these used 35 vCPU-minutes."]}}